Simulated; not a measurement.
{"formula": "BaZr2F11", "space_group": "Ibam", "property": "magnetic ground state among collinear orders", "method": {"name": "r²SCAN", "program": "dft", "known_error": "On oxides and halides that come out as metals without a U in our tests, it told rightly whether a magnet has a net moment or is an antiferromagnet in 25 of 44, and gave moments to 32 of 38 that have no magnetic order. Its competing phases and elements may have used one too. Put on one zero, their energies agreed within 0.13 meV per atom in nine of ten, but about one magnetic run in fifty ended in another state."}, "notes": ["The moments are spins alone, and a site's is that within a sphere whose radius is about 0.4 of its atom's shortest bond.", "A label such as F1 counts that element's sites, in the structure's order.", "r²SCAN can give a metal moments that are too large, or that the real one lacks, and can choose the wrong order."], "caution": "Some of these results are doubtful; see the notes after them.", "structure": {"cell": {"a": 7.89, "b": 10.523, "c": 12.088}, "sites": [["Ba", "4a", 0, 0, 0.25], ["Zr", "8j", 0.1293, 0.3235, 0], ["F", "4d", 0.5, 0, 0], ["F", "8j", 0.132, 0.7188, 0], ["F", "16k", 0.1027, 0.1921, 0.1221], ["F", "16k", 0.2465, 0.0832, 0.381]], "relaxed_in": "r²SCAN", "starting_structure": "a calculated one from the Alexandria database"}, "values": {"magnetic_order": "ferromagnetic", "kind_of_order_is_decided_in_this_method": false, "net_moment_μB_per_formula_unit": 1.0, "magnetisation_T": 0.046, "site_moments_μB": {"F1": 0.05, "F2": 0.11, "F3": 0.14, "F4": 0.05}, "spin_polarisation_at_fermi_level_percent": -100, "whole_band_gap_of_the_insulating_spin_eV": 7.17, "list_of_orders": [{"order": "parallel spins", "energy_meV_per_magnetic_atom": 0}, {"order": "no moments", "energy_meV_per_magnetic_atom": 15.4}]}, "ground_state": {"method": "r²SCAN", "program": "dft", "energy_above_hull_meV_per_atom": 106}, "notes_on_the_results": {"notes": ["By their coarse meshes of k-points, the list's energies can be several meV off.", "The polarisation is averaged over about 0.1 eV, and is negative since it favours the minority spin.", "The magnetic order is undecided, since a rougher run with opposed spins, which are slight within the atomic spheres, ended near or below parallel spins and wasn't followed up. The values are for the lowest of the other states.", "No state is clearly lower than this one, of those found from seven collinear starts. The list's distances and energies, per magnetic atom, are from rougher runs with fewer k-points, on the structure relaxed from parallel spins. With the two compared states relaxed and with the full k-points, the best other state lies 13.7 meV per magnetic atom higher. One rougher run, whose opposed spins are slight within the atomic spheres, ended 0.5 meV per magnetic atom above parallel spins, and isn't counted among the other states. So parallel spins may lead by less or not at all. The atoms that count as magnetic here are 6/11 of the F.", "The ground state's Fermi level lies about 0.1 eV below a gap of about 6.8 eV, with 2 holes between them for every 28 atoms. It is a half-metal, with its gap in the majority spin. The crystal's carriers and moments are those of holes in its anions' p bands. A functional without exact exchange spreads such holes too far, and so can a hybrid on the same symmetric structure. A real crystal would probably trap them, on single anions or in bonds between two, and not be a magnetic metal."]}}